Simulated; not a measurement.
{"formula": "Fe2ZrGa", "space_group": "Pmma", "property": "electric field gradients and quadrupole couplings", "method": {"name": "r²SCAN", "program": "dft", "known_error": "In our tests on 74 crystals, none a known magnet or with a U, 83 quadrupole couplings lay typically 10% from the measured ones, but small ones can be far off, and in four salts with nearly degenerate d orbitals Fe's Mössbauer splittings were mostly 1.6 to 3 times too large."}, "notes": ["The gradients are for atoms at rest. Vzz is the tensor's principal value of largest size. A coupling is the size of eQVzz/h, for the isotope's tabulated quadrupole moment Q (Stone, IAEA, INDC(NDS)-0833, 2021). A site's number counts its element's sites in the structure's order.", "The gradients are those of the magnetic state, whose order, uneven filling of the orbitals or slight distortion can give a site a gradient or an asymmetry that the structure's symmetry forbids. Where it makes a site's atoms differ, the largest is given. An NQR line leaves out the hyperfine field of that order, which would split it.", "The remaining notes are on the crystal's structure and ground state.", "r²SCAN puts the magnetic metals Cr, Fe and Co too low in energy beside many of their compounds, so one that has been made can seem unstable, most of all where that element is among its competing phases.", "r²SCAN can give a metal moments that are too large, or that the real one lacks, and can choose the wrong order."], "caution": "Some of these results are doubtful; see the notes after them.", "values": {"sites": {"Fe1": {"Vzz_1e21_V_per_m2": 7.45, "asymmetry": 0.16}, "Fe2": {"Vzz_1e21_V_per_m2": 4.12, "asymmetry": 0.86}, "Zr": {"Vzz_1e21_V_per_m2": -6.15, "asymmetry": 1.0, "isotope": "91Zr", "quadrupole_coupling_size_MHz": 26.2, "highest_NQR_line_MHz": 6.92}, "Ga": {"Vzz_1e21_V_per_m2": 6.51, "asymmetry": 0.56, "Vzz_axis": "along a", "isotope": "69Ga", "quadrupole_coupling_size_MHz": 26.9, "highest_NQR_line_MHz": 14.1}}}, "structure": {"cell": {"a": 4.793, "b": 3.951, "c": 6.434}, "sites": [["Fe", "2a", 0, 0, 0], ["Fe", "2f", 0.25, 0.5, 0.1145], ["Zr", "2f", 0.25, 0.5, 0.689], ["Ga", "2e", 0.25, 0, 0.3554]], "relaxed_in": "r²SCAN", "starting_structure": "a calculated one from the Alexandria database"}, "ground_state": {"method": "r²SCAN", "program": "dft", "energy_above_hull_meV_per_atom": 107, "magnetic_order": "antiferromagnetic"}, "notes_on_the_results": {"notes": ["By Löwdin's projections, Ga's p orbital along the axis of Vzz holds 0.80 electrons, and the two across it 0.92 each on average. These counts move charge from anions to cations, so they compare only between sites with like neighbours, and to about 0.03 electron. In our tests an imbalance of under 0.2 electron followed the gradient poorly.", "At Fe1, Fe2 and Zr, a coarser mesh of k-points may change the gradient by up to a quarter, or by 0.04 × 10²¹ V/m² where it is small.", "Where the asymmetry is near 1, Vzz's sign and axis say little."]}, "run_times": {"this_property": ["r²SCAN single point with electric field gradients, 2 runs (16 atoms, spin-polarised): 30 s (360 k-points) and 47 s (792 k-points) on 16 vCPUs (AMD EPYC).", "r²SCAN single point (16 atoms, 378 k-points, spin-polarised): 49 s on 16 vCPUs (AMD EPYC).", "Together these used 34 vCPU-minutes."]}}